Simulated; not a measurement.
{"formula": "BaNiSe2", "space_group": "P4/nmm", "property": "Bader charges", "method": {"name": "r²SCAN, with Bader's analysis of the density", "program": "our DFT code", "known_error": "In our tests on over 100 crystals, our DFT code's and VASP's mean charges of an element differed by 0.01 e in the median, and by about 0.3 e at most, in perchlorates, where our DFT code's match a calculation with all the electrons."}, "notes": ["Sites are numbered by element in the order of the structure's list, and are given only where an element's atoms differ by 0.05 e or more.", "A Bader charge is not an oxidation state: in a salt it's usually smaller, and in an alloy it also counts how the atoms share the space.", "Our own script averages the atoms' charges, and gives any maximum of the density on a bond between two like atoms of a non-metal or metalloid to those atoms.", "Electrons between the atoms, as in an electride, count as an atom's unless the density has a maximum there.", "The remaining notes are on the crystal's structure and ground state.", "Without a U, r²SCAN can turn an insulating sulfide or selenide with moments into a metal, as r²SCAN did GaV₄S₈ in our tests, though most such metals had no gap in HSE06 either.", "r²SCAN can give a metal moments that are too large, or that the real one lacks, and can choose the wrong order."], "caution": "The crystal's structure or ground state is in some doubt; see the notes after the results.", "structure": {"origin_choice": 2, "cell": {"a": 4.659, "c": 9.276}, "sites": [["Ba", "2c", 0.25, 0.25, 0.3014], ["Ni", "2c", 0.25, 0.25, 0.9136], ["Se", "2a", 0.75, 0.25, 0], ["Se", "2c", 0.25, 0.25, 0.6538]], "relaxed_in": "r²SCAN", "starting_structure": "a calculated one from the Open Quantum Materials Database"}, "values": {"mean_charges_e": {"Ba": 1.46, "Ni": 0.48, "Se": -0.97}, "charges_of_unlike_sites_e": {"Se1": -0.73, "Se2": -1.21}, "mean_basin_volumes_Å3": {"Ba": 26.8, "Ni": 12.6, "Se": 30.6}}, "ground_state": {"method": "r²SCAN", "program": "our DFT code", "energy_above_hull_meV_per_atom": 35, "magnetic_order": "antiferromagnetic"}, "notes_on_the_results": {"notes": ["The remaining notes are on the crystal's structure and ground state.", "In its magnetic order, a distortion strains the crystal by up to 0.3%, which is averaged out in the structure that is given."]}, "run_times": {"this_property": ["Our DFT code, r²SCAN single point with Bader charges (16 atoms, 216 k-points, spin-polarised): 49 s on 16 vCPUs (AMD EPYC)."]}}